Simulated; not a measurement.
{"formula": "SmTe2", "space_group": "P4/nmm", "property": "plasma frequency and Fermi velocity", "method": {"name": "r²SCAN+rVV10", "program": "Our DFT code and BoltzTraP2 26.3.1", "known_error": "In our tests on 28 metals, its plasma frequencies missed the measured ones by 13% in the median and were mostly too high, most of all in the magnets Fe and FeSn, at 1.7 and 2.6 times the measured."}, "notes": ["BoltzTraP2 interpolated the bands from 1800 irreducible k-points. The sums over the Fermi surface are at 300 K, without spin–orbit coupling. The plasma frequency is Drude's, unscreened. All electrons are taken to have one mean free path λ, which isn't calculated. Correlations that make electrons heavier are left out.", "The remaining notes are on the crystal's structure and ground state.", "Sm is calculated as trivalent, with its 4f electrons held in the core, so their moment and levels are left out. Its PAW file is pslibrary's, regenerated with an added f projector that was set by agreement with VASP.", "The ground state's values with spin–orbit coupling are our DFT code's without it, plus the changes that VASP finds in r²SCAN, since our DFT code can't add it with our PAW files that hold 4f electrons in the core."], "values": {"plasma_frequency_eV": 4.91, "rms_fermi_velocity_1e5_m_per_s": 12.8, "resistivity_times_mean_free_path_1e-16_ohm_m2": 27.3, "lowest_plasma_frequency_eV": 0.47, "highest_plasma_frequency_eV": 6.01, "resistivity_times_mean_free_path_along_best_axis_1e-16_ohm_m2": 18.3, "resistivity_times_mean_free_path_along_worst_axis_1e-16_ohm_m2": null}, "structure": {"origin_choice": 2, "cell": {"a": 4.466, "c": 8.971}, "sites": [["Sm", "2c", 0.25, 0.25, 0.2708], ["Te", "2a", 0.75, 0.25, 0], ["Te", "2c", 0.25, 0.25, 0.6299]], "relaxed_in": "r²SCAN+rVV10", "starting_structure": "a calculated one from the Materials Project"}, "ground_state": {"method": "r²SCAN+rVV10", "program": "our DFT code", "energy_above_hull_meV_per_atom": 16, "magnetic_order_without_4f_moments": "none"}, "notes_on_the_results": {"notes": ["The plasma frequency is 6.01 eV in the ab plane and 0.47 along c, with a root mean square of 4.91. On their own k-mesh, these sums have 0.17 states per eV and atom at the Fermi level.", "The resistivity times λ is 18.3 × 10⁻¹⁶ Ω m² in the ab plane and 1100 along c, with a harmonic mean of 27.3. A product of over 999 isn't given as a value, since it is only rough, and the k-mesh's noise can make it far too low."]}, "run_times": {"this_property": ["Our DFT code, r²SCAN+rVV10 single point with band energies (6 atoms, 294 k-points, bands at 56 k-points): 12 s on 4 vCPUs (AMD EPYC).", "Our DFT code, r²SCAN+rVV10 single point with band energies, 8 runs (6 atoms, 294 k-points): from 8 s (bands at 126 k-points) to 59 s (bands at 1,800 k-points) on 16 vCPUs (AMD EPYC), summing to 2.3 min.", "BoltzTraP2, band interpolation and Boltzmann transport, 5 runs (6 atoms, 3 bands): from 5 s (56 irreducible k-points) to 35 s (1,800 irreducible k-points) on 4 vCPUs (AMD EPYC), summing to 56 s.", "Together these used 41 vCPU-minutes."]}}